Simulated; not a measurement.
{"formula": "Mg2PtGa", "space_group": "P6_3/mmc", "property": "plasma frequency and Fermi velocity", "method": {"name": "r²SCAN", "program": "The DFT code and BoltzTraP2 26.3.1", "known_error": "In our tests on 28 metals, its plasma frequencies missed the measured ones by 13% in the median and were mostly too high, most of all in the magnets Fe and FeSn, at 1.7 and 2.6 times the measured."}, "notes": ["BoltzTraP2 interpolated the bands from 728 irreducible k-points. The sums over the Fermi surface are at 300 K, without spin–orbit coupling. The plasma frequency is Drude's, unscreened. All electrons are taken to have one mean free path λ, which isn't calculated. Correlations that make electrons heavier are left out."], "values": {"plasma_frequency_eV": 5.5, "rms_fermi_velocity_1e5_m_per_s": 8.63, "resistivity_times_mean_free_path_1e-16_ohm_m2": 15.2, "lowest_plasma_frequency_eV": 2.87, "highest_plasma_frequency_eV": 6.43, "resistivity_times_mean_free_path_along_best_axis_1e-16_ohm_m2": 11.9, "resistivity_times_mean_free_path_along_worst_axis_1e-16_ohm_m2": 35.2}, "structure": {"cell": {"a": 4.357, "c": 8.615}, "sites": [["Mg", "4f", "1/3", "2/3", 0.583], ["Pt", "2c", "1/3", "2/3", 0.25], ["Ga", "2b", 0, 0, 0.25]], "relaxed_in": "r²SCAN", "starting_structure": "a calculated one from the Open Quantum Materials Database"}, "ground_state": {"method": "r²SCAN", "program": "dft", "energy_above_hull_meV_per_atom": 0, "magnetic_order": "none"}, "notes_on_the_results": {"notes": ["The plasma frequency is 6.43 eV in the ab plane and 2.87 along c, with a root mean square of 5.50. On their own k-mesh, these sums have 0.28 states per eV and atom at the Fermi level.", "The resistivity times λ is 11.9 × 10⁻¹⁶ Ω m² in the ab plane and 35.2 along c, with a harmonic mean of 15.2."]}, "run_times": {"this_property": ["r²SCAN single point with band energies, 2 runs (8 atoms, 405 k-points): 16 s (bands at 64 k-points) and 21 s (bands at 135 k-points) on 4 vCPUs (AMD EPYC).", "r²SCAN single point with band energies, 5 runs (8 atoms, 405 k-points): from 9 s (bands at 288 k-points) to 19 s (bands at 728 k-points) on 16 vCPUs (AMD EPYC), summing to 62 s.", "BoltzTraP2, band interpolation and Boltzmann transport, 4 runs (8 atoms, 6 bands): from 16 s (64 irreducible k-points) to 18 s (288 irreducible k-points) on 4 vCPUs (AMD EPYC), summing to 66 s.", "Together these used 23 vCPU-minutes."]}}